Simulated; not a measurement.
{"material": "amorphous La₀.₉Ti₀.₁O₁.₅₅ on 4H-SiC", "family": "amorphous insulators on GaN and silicon carbide", "design": {"channel": "4H-SiC", "host": "La", "guest": "Ti", "share": 0.1, "nitrogen": 0}, "what": "one cell of amorphous La₀.₉Ti₀.₁O₁.₅₅", "formula": "La32Ti4O56", "method": "Quenched from the melt with the learned potential PET-MAD, which also gave the vibrations, and relaxed with its cell in r²SCAN (our DFT code). The gap with vibrations is from one snapshot, so its difference from the gap at rest is noisy. A gap is at Γ. It passes over one filled level for every 20 anions, and up to as many empty ones that are spread over fewer than ten atoms. The optical permittivity is from r²SCAN in VASP.", "check_against_measurements": {"summary": "Barriers for holes were compared with 18 photoemission values from three groups, mostly of simple oxides on GaN. A change of insulator within one group's values was 0.63 eV off, against 1.03 eV for predicting no change, but among the metal oxides alone it was hardly better than predicting no change. Barriers for electrons failed the same check (1.6 eV off, no better than no change), and oxynitrides, the interface's own dipole and the other properties are unchecked.", "properties": {"barrier for holes": {"bar": "missed, with an error in a change of 0.63 eV, where 0.5 was allowed and predicting no change gives 1.03", "least_change_taken_as_resolved": "0.65 eV"}}, "failed": {"barrier for electrons": "an error in a change of 1.63 eV, against a bar of 0.50 and 1.60 for predicting no change"}}, "known_limit": "Against 12 measured cases on GaN and SiC, ten of this method's conduction edges were within about 0.8 eV, as often high as low. MgO's was about 3 eV too low, and that of an oxide of Al and Ti 1.5 eV too high. So a change in the barrier for electrons between insulators was no better than predicting none.", "caveats": ["By our own rule, a cell is partly crystallised if its cations' strongest Bragg peak is over half a perfect crystal's. Glassy ones have 0.15 to 0.4 of it, and some lie between.", "The hybrid's gaps of these glasses can miss those of real films by about 2 eV either way. Silica's is 9.9 eV against a measured 8.9 (Afanas'ev and Stesmans, 2000), and MgO's barriers on GaN are 2.3 eV for holes and 0.1 for electrons, against a measured 1.2 and 2.8 (Supardan and colleagues, 2019)."], "quench_ps": 13.8, "partly_crystallised": false, "density_g_cm3": 5.855, "optical_permittivity_zz": 4.187, "gap_ev": {"r2scan": 3.55, "hse06": 4.595, "dielectric_dependent_pbe0": 5.246, "dielectric_dependent_pbe0_with_vibrations": 5.286}, "cations": {"La": {"anions_around": 6.531, "median_bond_angstrom": 2.46}, "Ti": {"anions_around": 4.5, "median_bond_angstrom": 1.849}}, "largest_force_left_ev_angstrom": 0.052, "structure_from_learned_potential": {"lattice_angstrom": [[11.648, 0.0, 0.0], [0.0, 11.648, 0.0], [0.0, 0.0, 11.648]], "sites_fractional": [["La", 0.3237, 0.8312, 0.4005], ["Ti", 0.8588, 0.555, 0.8089], ["La", 0.3603, 0.3815, 0.7772], ["La", 0.0735, 0.9443, 0.1484], ["O", 0.4745, 0.2973, 0.6059], ["La", 0.1298, 0.6307, 0.2719], ["La", 0.8525, 0.5151, 0.391], ["La", 0.629, 0.445, 0.6187], ["O", 0.1886, 0.9471, 0.9736], ["La", 0.3798, 0.4807, 0.4246], ["O", 0.355, 0.1763, 0.8334], ["O", 0.6779, 0.8466, 0.9145], ["La", 0.3425, 0.6701, 0.6996], ["Ti", 0.2165, 0.8816, 0.8315], ["O", 0.3467, 0.643, 0.3161], ["O", 0.4971, 0.5311, 0.7384], ["O", 0.4772, 0.6683, 0.0707], ["La", 0.6318, 0.3351, 0.2631], ["O", 0.8494, 0.2482, 0.1818], ["O", 0.5718, 0.5622, 0.4698], ["La", 0.5768, 0.6517, 0.8857], ["O", 0.7538, 0.0292, 0.7338], ["La", 0.0884, 0.0805, 0.4801], ["O", 0.7241, 0.7702, 0.1821], ["O", 0.6146, 0.1824, 0.3977], ["Ti", 0.8436, 0.9655, 0.605], ["Ti", 0.8916, 0.1471, 0.0688], ["O", 0.8806, 0.4094, 0.8588], ["La", 0.113, 0.5402, 0.8946], ["La", 0.5558, 0.9937, 0.3816], ["O", 0.0335, 0.5894, 0.4556], ["La", 0.5664, 0.6642, 0.2701], ["O", 0.2778, 0.2946, 0.1162], ["La", 0.3393, 0.1309, 0.6184], ["O", 0.159, 0.353, 0.8463], ["O", 0.0458, 0.1636, 0.0607], ["La", 0.6575, 0.9461, 0.099], ["La", 0.8401, 0.1733, 0.3676], ["O", 0.1416, 0.7509, 0.7853], ["La", 0.6619, 0.7416, 0.5702], ["O", 0.5303, 0.7706, 0.7183], ["O", 0.8732, 0.9872, 0.067], ["O", 0.9189, 0.6657, 0.9105], ["O", 0.9738, 0.913, 0.5175], ["O", 0.6007, 0.2235, 0.1014], ["O", 0.2221, 0.8368, 0.2217], ["O", 0.3602, 0.8271, 0.8562], ["O", 0.7293, 0.9442, 0.5046], ["O", 0.9889, 0.0308, 0.3059], ["O", 0.7183, 0.5217, 0.2368], ["La", 0.4215, 0.1874, 0.0311], ["La", 0.3622, 0.4871, 0.084], ["O", 0.9856, 0.0517, 0.815], ["La", 0.8535, 0.8588, 0.3279], ["O", 0.8525, 0.8233, 0.6839], ["O", 0.1538, 0.2219, 0.6177], ["O", 0.511, 0.0288, 0.6119], ["O", 0.9827, 0.7674, 0.196], ["O", 0.2731, 0.4891, 0.6081], ["O", 0.1986, 0.4364, 0.3547], ["O", 0.2846, 0.0309, 0.4497], ["La", 0.6447, 0.1694, 0.5969], ["O", 0.7262, 0.0073, 0.2774], ["O", 0.7343, 0.5917, 0.7176], ["O", 0.7205, 0.5437, 0.958], ["O", 0.9684, 0.5064, 0.226], ["O", 0.0254, 0.267, 0.3933], ["O", 0.2229, 0.9954, 0.7297], ["O", 0.6946, 0.2893, 0.7503], ["O", 0.1666, 0.531, 0.096], ["O", 0.3042, 0.5601, 0.8749], ["La", 0.1044, 0.4065, 0.5386], ["La", 0.5365, 0.9477, 0.8019], ["O", 0.8824, 0.1243, 0.5691], ["O", 0.4774, 0.446, 0.2487], ["O", 0.8019, 0.7005, 0.434], ["La", 0.8697, 0.8914, 0.87], ["O", 0.8118, 0.1865, 0.9441], ["La", 0.886, 0.2139, 0.7606], ["La", 0.0321, 0.728, 0.6008], ["La", 0.8444, 0.6237, 0.1058], ["La", 0.3668, 0.8386, 0.074], ["O", 0.4844, 0.9916, 0.9944], ["O", 0.4912, 0.8941, 0.2186], ["O", 0.2298, 0.7493, 0.5475], ["O", 0.7617, 0.3515, 0.4682], ["La", 0.1544, 0.1557, 0.8711], ["O", 0.4754, 0.373, 0.9519], ["O", 0.5264, 0.8014, 0.4351], ["La", 0.097, 0.3367, 0.2058], ["La", 0.6824, 0.346, 0.9475], ["O", 0.984, 0.552, 0.7074]]}, "structure_after_r2scan": {"lattice_angstrom": [[11.9, 0.009, 0.002], [0.009, 11.339, -0.259], [0.002, -0.259, 11.634]], "sites_fractional": [["La", 0.3311, 0.8161, 0.4058], ["Ti", 0.8476, 0.5771, 0.813], ["La", 0.3791, 0.3715, 0.7799], ["La", 0.0535, 0.9313, 0.1427], ["O", 0.4904, 0.2822, 0.6273], ["La", 0.1185, 0.6349, 0.2754], ["La", 0.8423, 0.5221, 0.3784], ["La", 0.6355, 0.4527, 0.6069], ["O", 0.1845, 0.9338, 0.9871], ["La", 0.373, 0.4587, 0.4021], ["O", 0.3727, 0.1674, 0.8436], ["O", 0.6527, 0.8762, 0.8998], ["La", 0.333, 0.6544, 0.6937], ["Ti", 0.2162, 0.8621, 0.8462], ["O", 0.361, 0.6272, 0.2913], ["O", 0.4965, 0.5283, 0.7304], ["O", 0.4743, 0.6682, 0.0671], ["La", 0.6262, 0.3313, 0.2681], ["O", 0.8466, 0.2556, 0.1991], ["O", 0.5668, 0.4968, 0.4184], ["La", 0.5651, 0.6637, 0.8808], ["O", 0.793, 0.0579, 0.7298], ["La", 0.1081, 0.074, 0.4498], ["O", 0.7214, 0.7707, 0.1726], ["O", 0.6264, 0.1945, 0.4216], ["Ti", 0.88, 0.9846, 0.6023], ["Ti", 0.8821, 0.1515, 0.0804], ["O", 0.9002, 0.4538, 0.9072], ["La", 0.0996, 0.5216, 0.8884], ["La", 0.551, 0.0049, 0.395], ["O", 0.0137, 0.5919, 0.4533], ["La", 0.5781, 0.6712, 0.2749], ["O", 0.2424, 0.2908, 0.0603], ["La", 0.3502, 0.1233, 0.6206], ["O", 0.1076, 0.3193, 0.8186], ["O", 0.0355, 0.1502, 0.0808], ["La", 0.642, 0.9555, 0.1017], ["La", 0.8423, 0.1764, 0.3843], ["O", 0.1453, 0.7305, 0.7843], ["La", 0.6637, 0.7879, 0.5961], ["O", 0.5039, 0.7726, 0.7114], ["O", 0.8545, 0.9898, 0.07], ["O", 0.9009, 0.7027, 0.9002], ["O", 0.0002, 0.9113, 0.5176], ["O", 0.6176, 0.2036, 0.0951], ["O", 0.2063, 0.8442, 0.2409], ["O", 0.3507, 0.7989, 0.8834], ["O", 0.7592, 0.9755, 0.5062], ["O", 0.9744, 0.0209, 0.3038], ["O", 0.7093, 0.5099, 0.2055], ["La", 0.4284, 0.2064, 0.0502], ["La", 0.3526, 0.5002, 0.0821], ["O", 0.0078, 0.0598, 0.8266], ["La", 0.8369, 0.86, 0.3261], ["O", 0.8641, 0.8389, 0.677], ["O", 0.191, 0.2183, 0.568], ["O", 0.5305, 0.0183, 0.6263], ["O", 0.9687, 0.7587, 0.2006], ["O", 0.279, 0.4727, 0.5945], ["O", 0.1877, 0.4418, 0.3415], ["O", 0.3254, 0.0219, 0.4456], ["La", 0.659, 0.1669, 0.6254], ["O", 0.7135, 0.0114, 0.2815], ["O", 0.729, 0.6147, 0.7072], ["O", 0.7151, 0.5612, 0.935], ["O", 0.9639, 0.5037, 0.217], ["O", 0.0378, 0.2577, 0.3783], ["O", 0.2639, 0.9682, 0.748], ["O", 0.7214, 0.3243, 0.7528], ["O", 0.1627, 0.552, 0.0898], ["O", 0.2927, 0.5331, 0.8713], ["La", 0.105, 0.3973, 0.526], ["La", 0.4791, 0.9547, 0.8192], ["O", 0.9344, 0.1388, 0.5708], ["O", 0.4399, 0.3605, 0.2238], ["O", 0.7531, 0.7021, 0.4257], ["La", 0.852, 0.9219, 0.866], ["O", 0.8318, 0.2045, 0.948], ["La", 0.9236, 0.2404, 0.7707], ["La", 0.032, 0.7259, 0.6083], ["La", 0.8438, 0.6198, 0.0922], ["La", 0.3564, 0.8351, 0.0969], ["O", 0.4556, 0.996, 0.0211], ["O", 0.4907, 0.8865, 0.2339], ["O", 0.2271, 0.7281, 0.5376], ["O", 0.7927, 0.364, 0.4792], ["La", 0.1685, 0.1511, 0.909], ["O", 0.4886, 0.3811, 0.9565], ["O", 0.5293, 0.8004, 0.4475], ["La", 0.0819, 0.3363, 0.1961], ["La", 0.6914, 0.3572, 0.953], ["O", 0.9703, 0.5484, 0.7126]]}, "run_times": ["r²SCAN and HSE06 on the channel's crystal in our DFT code (8 atoms): 8 s on 16 vCPUs (Intel Xeon).", "melt, quench and vibrations of the glass with PET-MAD, 6 runs (92 atoms): 1,781 to 1,910 s each on 4 vCPUs (AMD EPYC).", "r²SCAN relaxation of the glass in our DFT code, 6 runs (92 atoms): 167 to 620 s each on 16 vCPUs (AMD EPYC).", "levels of the glass in our DFT code, once with HSE06 and twice with dielectric-dependent PBE0, 6 runs (92 atoms): 241 to 458 s each on 16 vCPUs (AMD EPYC, Intel Xeon).", "melt and quench of the insulator on the channel with PET-MAD, 10 runs (264 atoms): 790 to 2,253 s each on 16 vCPUs (AMD EPYC, Intel Xeon).", "r²SCAN relaxation of the stack in our DFT code, 10 runs (360 atoms): 262 to 537 s each on 16 vCPUs (Intel Xeon)."]}